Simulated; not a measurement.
{"formula": "Ti4AuAlC2", "space_group": "P-6m2", "property": "magnetic ordering temperature, exchange couplings and magnons", "method": {"name": "r²SCAN linear response, with a classical Monte Carlo", "program": "The DFT code and UppASD 6.0.2"}, "notes": ["The spins are turned slightly, with all the electrons free to relax, and the energy is mapped on E = −Σ J e·e over pairs of unit vectors, so a positive J favours parallel spins.", "The model leaves out anisotropy, which can hold a collinear order against a small gain.", "The Curie–Weiss temperature is much rougher than an ordering temperature, and can have the wrong sign where couplings compete.", "A coupling's neighbours are the number of such pairs that an atom of its first site has, on average.", "An element's sites are numbered as they come in the structure.", "The values leave out spin–orbit coupling."], "caution": "Some of these results are doubtful; see the notes after them.", "structure": {"cell": {"a": 3.057, "c": 13.689}, "sites": [["Ti", "2g", 0, 0, 0.3338], ["Ti", "2h", "1/3", "2/3", 0.1649], ["Au", "1a", 0, 0, 0], ["Al", "1d", "1/3", "2/3", 0.5], ["C", "2i", "2/3", "1/3", 0.2492]], "relaxed_in": "r²SCAN", "starting_structure": "a calculated one from the Open Quantum Materials Database"}, "values": {"curie_temperature_K": null, "mean_field_temperature_K": null, "curie_weiss_temperature_K": 23, "model_keeps_the_order": false, "magnon_bandwidth_meV": null, "mean_spins_with_what_they_induce_μB": {"Ti2": 0.2}, "chief_couplings": [{"pair": "Ti2–Ti2", "distance_Å": 3.06, "neighbours": 6, "J_meV": 0.17}, {"pair": "Ti2–Ti2", "distance_Å": 4.51, "neighbours": 1, "J_meV": 0.47}, {"pair": "Ti2–Ti2", "distance_Å": 5.29, "neighbours": 6, "J_meV": 0.13}, {"pair": "Ti2–Ti2", "distance_Å": 5.45, "neighbours": 6, "J_meV": 0.23}, {"pair": "Ti2–Ti2", "distance_Å": 6.11, "neighbours": 6, "J_meV": 0.15}, {"pair": "Ti2–Ti2", "distance_Å": 7.6, "neighbours": 6, "J_meV": 0.14}, {"pair": "Ti2–Ti2", "distance_Å": 11.02, "neighbours": 18, "J_meV": -0.01}]}, "ground_state": {"method": "r²SCAN", "program": "dft", "energy_above_hull_meV_per_atom": 30, "magnetic_order": "ferromagnetic", "kind_of_order_is_decided_in_this_method": false}, "notes_on_the_results": {"notes": ["No d or f shell in it has a moment of over 0.25 μB, so the model takes the atoms with the largest moments for its spins. Such moments needn't act as rigid spins, so its temperatures may be far off.", "In this calculation it is a metal.", "All of one atom's couplings add up to: Ti2 +6.05 meV. The model fades them out between 12 and 24 Å, and each sum is of the faded ones, though the chief couplings are given whole.", "Cooled in UppASD, the model ends in another collinear order, 0.15 meV per spin below this order. That gain is 4.8% of the cooled state's energy. In that state the Ti2–Ti2 pairs at 11.02 Å that are parallel in this order have a mean cosine of +0.33, and the Ti2–Ti2 pairs at 12.97 Å that are parallel in this order have a mean cosine of −1.00.", "In a classical Monte Carlo (UppASD) the cooled state orders at 22 K, against 25 K in mean field. Since that state isn't the collinear order that was calculated, neither of its temperatures is given as a value. Moments this small change their size as they turn, which the model leaves out, so the temperatures may be wrong by a factor of two or more.", "The response is on a k-mesh of 1,024 points, with a smearing of 0.1 eV.", "A metal's distant couplings converge slowly. In our test on 142 metals of up to 16 atoms, by the force theorem, a k-mesh 1.5 times as fine, with the couplings faded out by 36 Å, changed the mean-field temperature by a median 1%. It changed those stiffnesses and magnon speeds that we would give as values by a median 3%, and one in ten by over 14%, and it reversed the order's stability against small turns in 9 of the metals.", "The remaining notes are on the crystal's structure and ground state.", "The magnetic order is undecided, since the lowest states are too close to rank with confidence. DFT often gives a metal weak moments that the real one lacks, so this one's may not be real."]}, "run_times": {"this_property": ["r²SCAN single point (8 atoms, 162 k-points, spin-polarised, light settings): 10 s on 4 vCPUs (AMD EPYC).", "r²SCAN single point with exchange couplings (8 atoms, 1,024 k-points, spin-polarised): 6.0 min on 8 vCPUs (Intel Xeon).", "UppASD, classical Heisenberg Monte Carlo temperature scan with the model's ground state (2 spins and 1,044 couplings per cell, supercells of some thousands of spins): 13 min on 2 vCPUs (AMD EPYC).", "Together these used 75 vCPU-minutes."]}}